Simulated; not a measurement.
{"formula": "In2Ga3P3S3", "space_group": "Pmm2", "property": "relaxed structure and formation energy", "method": {"name": "r²SCAN", "program": "dft", "known_error": "On compounds other than oxides and halides in our tests, it missed measured formation enthalpies by 0.06 eV per atom and volumes by 1.6% on average. Its competing phases and elements may have used one too. Put on one zero, their energies agreed within 0.13 meV per atom in nine of ten, but about one magnetic run in fifty ended in another state."}, "notes": ["A learned potential took the relaxation's first steps, and DFT finished it. No distortion of lower symmetry was looked for, except any that an order of spins or orbitals brings, so the crystal may be unstable against one.", "The hull is built from a list of measured and predicted phases of these elements, in the same method. Most of those were relaxed by a learned potential and then loosely by DFT, which in a few left the potential's cell as it was.", "A label such as Ga1 counts that element's sites, in the structure's order.", "Our list of phases has no other structure of this formula, so none was compared.", "The gap in r²SCAN is typically 20 to 30% too narrow, by our tests."], "structure": {"cell": {"a": 3.898, "b": 11.933, "c": 5.485}, "sites": [["In", "2g", 0, 0.3367, 0], ["Ga", "1a", 0, 0, 0.0151], ["Ga", "2h", 0.5, 0.1587, 0.5104], ["P", "1c", 0.5, 0, 0.7684], ["P", "2g", 0, 0.1603, 0.2655], ["S", "1b", 0, 0.5, 0.2535], ["S", "2h", 0.5, 0.3288, 0.7096]], "relaxed_in": "r²SCAN", "before_relaxation": {"source": "a calculated one, made by putting other elements into a structure from the Materials Project or the Crystallography Open Database and relaxing it with the learned potential PET-OMat", "space_group": "Pmm2", "cell": {"a": 3.931, "b": 12.05, "c": 5.556}, "sites": [["In", "2g", 0, 0.3361, 0], ["Ga", "1a", 0, 0, 0.0171], ["Ga", "2h", 0.5, 0.1583, 0.5117], ["P", "1c", 0.5, 0, 0.7699], ["P", "2g", 0, 0.1606, 0.2668], ["S", "1b", 0, 0.5, 0.2499], ["S", "2h", 0.5, 0.3285, 0.7106]]}}, "values": {"formation_energy_eV_per_atom": -0.604, "energy_above_hull_meV_per_atom": 32, "cohesive_energy_eV_per_atom": 3.54, "band_gap_eV": 1.57, "gap_is_direct": true, "least_direct_gap_eV": 1.57, "density_g_per_cm3": 4.09, "volume_Å3_per_atom": 23.2, "magnetic_order": "none", "dimensions_of_bonding": 3, "is_polar": true, "nearest_neighbours_Å": {"Ga–S": 2.31, "Ga–P": 2.35, "In–S": 2.39}, "neighbours": {"In": "3 S (1 at 2.39 and 2 at 2.52 Å) and 1 P at 2.56 Å [InS₃P tetrahedron, angles 101 to 113°]", "Ga1": "4 P (2 at 2.35 and 2 at 2.37 Å) [GaP₄ tetrahedron]", "Ga2": "1 S at 2.31 Å and 3 P (1 at 2.36 and 2 at 2.37 Å) [GaSP₃ tetrahedron, angles 105 to 115°]", "P1": "4 Ga (2 at 2.36 and 2 at 2.37 Å)", "P2": "3 Ga (1 at 2.35 and 2 at 2.37 Å) and 1 In at 2.56 Å", "S1": "2 In at 2.39 Å (109° apart)", "S2": "1 Ga at 2.31 Å and 2 In at 2.52 Å"}, "shortest_distances_of_other_pairs_Å": {"Ga–Ga": 3.79, "In–In": 3.9, "In–Ga": 3.94}, "lowest_mixture_of_other_formulas": [{"formula": "GaP", "space_group": "F-43m", "share_of_atoms": 0.545, "formation_energy_eV_per_atom": -0.526, "structure_is_from": "the Materials Project"}, {"formula": "In2S3", "space_group": "I4_1/amd", "share_of_atoms": 0.455, "formation_energy_eV_per_atom": -0.767, "structure_is_from": "the Materials Project"}], "energy_above_that_mixture_meV_per_atom": 32}, "notes_on_the_results": {"notes": ["Through its 1 P and 3 S, In shares corners with 3 In (In–S–In 101 to 109°) and 5 Ga. Through its 4 P, Ga1 shares corners with 2 In and 10 Ga (Ga–P–Ga 109 to 110°). Through its 3 P and 1 S, Ga2 shares corners with 4 In and 7 Ga (Ga–P–Ga 106 to 111°).", "The formation energy is relative to tetragonal In, α-Ga, black P (measured enthalpies usually start from red P or else from white P, which lies higher) and orthorhombic S₈.", "No moments survive from a start with parallel spins.", "The band gap is direct, at Γ. The valence bands are as high at the zone-boundary point k = (0, 0.5, 0), to within 0.01 eV. Here k is in the reciprocal axes of the conventional cell."]}, "run_times": {"relaxation_and_ground_state": ["The learned potential PET-MAD, first guess at the structure, which DFT may not use (11 atoms): 9 s on 4 vCPUs (Intel Xeon).", "r²SCAN single point, 2 runs (11 atoms): 14 s (40 k-points, spin-polarised) and 24 s (140 k-points) on 4 vCPUs (Intel Xeon).", "r²SCAN relaxation (11 atoms, 40 k-points, 5 steps): 10 s on 4 vCPUs (Intel Xeon 6975P-C).", "r²SCAN single point with band energies (11 atoms, 40 k-points, bands at 80 k-points): 12 s on 16 vCPUs (AMD EPYC).", "r²SCAN single point with band energies, 2 runs (11 atoms, 40 k-points): 11 s (bands at 6 k-points) and 18 s (bands at 22 k-points) on 4 vCPUs (AMD EPYC).", "Together these used 8.9 vCPU-minutes."]}}